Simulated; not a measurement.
{"formula": "K2AgIn3Se6", "space_group": "C2/c", "property": "orbital make-up of the electronic states", "method": {"name": "r²SCAN+rVV10, with Löwdin's projections of the states", "program": "our DFT code", "known_error": "In our tests on 61 crystals, our DFT code and VASP agreed within 0.05 eV on a centre and 1 point on a share nine times in ten, but another choice of orbitals often changes a share by 10 to 60% of itself, and typically moves a centre by 0.1 eV, or by 0.3 for an early metal's d and 0.7 for a metal's p."}, "notes": ["Our DFT code projects the states on free atoms' orbitals, made orthogonal by Löwdin's method, and our own script averages over energy, so counts and shares are approximate.", "A shell's centre is the mean energy of the middle 80% of its filled states, over all its element's atoms, and its marks are the means around their 10% and 90% points. Its count includes its share of the bonds, so a formally empty shell has one too.", "Energies are from the valence-band top, and states are counted down to −12 eV, or −17 for K 3p, In 5s, In 5p and Se 4p. A shell may have gaps between its marks, so its centre is a mean and needn't be a level. Weight in a distant band can pull a mark far out, and the centre too.", "The shares of the highest filled and the lowest empty state are means over any states that are degenerate with them. Those within 0.3 eV can differ, since a flatter band nearby can outweigh that state.", "These states are calculated without spin–orbit coupling, which would split In 5p and Se 4p.", "The remaining notes are on the crystal's structure and ground state.", "r²SCAN+rVV10 puts Cu's and Ag's filled d levels too high, so such a compound's gap is typically 0.6 to 1.1 eV too narrow, and can close."], "caution": "Some of these results are doubtful; see the notes after them.", "values": {"filled_shells": {"K 3p": {"electrons_per_atom": 6.0, "centre_eV": -13.34, "lower_mark_eV": -13.4, "upper_mark_eV": -13.1}, "Ag 4d": {"electrons_per_atom": 9.9, "centre_eV": -2.73, "lower_mark_eV": -3.5, "upper_mark_eV": -0.8}, "In 5s": {"electrons_per_atom": 1.0, "centre_eV": -5.82, "lower_mark_eV": -12.4, "upper_mark_eV": -3.7}, "In 5p": {"electrons_per_atom": 1.6, "centre_eV": null, "lower_mark_eV": null, "upper_mark_eV": -1.4}, "Se 4p": {"electrons_per_atom": 4.7, "centre_eV": -1.89, "lower_mark_eV": -4.4, "upper_mark_eV": -0.4}}, "shares_within_0.3_eV_of_the_valence_band_top_percent": {"Se 4p": 79, "Ag 4d": 17, "In 5p": 1, "the rest": 3}, "shares_within_0.3_eV_of_the_conduction_band_bottom_percent": {"In 5s": 28, "Se 4p": 27, "In 5p": 1, "the rest": 45}, "shares_of_the_highest_filled_state_percent": {"Se 4p": 83, "Ag 4d": 14, "the rest": 2}, "shares_of_the_lowest_empty_state_percent": {"In 5s": 27, "Se 4p": 21, "the rest": 52}}, "structure": {"cell": {"a": 11.674, "b": 11.668, "c": 21.268, "beta": 98.1}, "sites": [["K", "8f", 0.07, 0.1775, 0.0837], ["K", "8f", 0.1545, 0.4504, 0.4163], ["Ag", "4e", 0, 0.0628, 0.25], ["Ag", "4e", 0, 0.5667, 0.25], ["In", "8f", 0.0355, 0.1845, 0.8901], ["In", "8f", 0.2132, 0.4364, 0.6107], ["In", "8f", 0.247, 0.186, 0.75], ["Se", "8f", 0.046, 0.3345, 0.5375], ["Se", "8f", 0.0995, 0.4258, 0.1743], ["Se", "8f", 0.118, 0.0531, 0.6736], ["Se", "8f", 0.1396, 0.2018, 0.3262], ["Se", "8f", 0.1565, 0.0363, 0.9628], ["Se", "8f", 0.1563, 0.317, 0.8267]], "relaxed_in": "r²SCAN+rVV10", "starting_structure": "a calculated one from the Materials Project"}, "ground_state": {"method": "r²SCAN+rVV10", "program": "our DFT code", "energy_above_hull_meV_per_atom": 0, "magnetic_order": "none"}, "notes_on_the_results": {"notes": ["Part of In 5p lies far down, among the s bands, which pull its lower mark down to −12.3 eV, and can pull its centre too, which comes out at −4.84 eV, so neither is given as a value.", "The highest energy at which K 3p holds most of the states is −13.24 eV, and the next band begins 0.20 eV above that.", "The rest of the states lies in shells that aren't named, such as most elements' outer s, or in no orbital, as between the atoms. At the conduction-band bottom it is so large that the named shells are a poor description. Most metals' empty p shells aren't projected on, so their neighbours' counts and shares take in part of that weight."]}, "run_times": {"this_property": ["Our DFT code, r²SCAN+rVV10 single point with density of states (48 atoms, 3×3×3 k-mesh, 147-point k-mesh for the density of states): 12 min on 16 vCPUs (Intel Xeon)."]}}